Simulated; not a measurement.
{"series": "Knocking Cl, kicked with any ligands of its own, off a rearranged form of amorphous Al₂O₃ with OH, along the normal, after a modification (added HCl)", "what_changes": "the coverage, and with it the site", "about": "These values are gathered from the members' own records, and the series may have further members that aren't given here. A pair of members is compared in the methods that have both. The methods disagree on it if two put it in opposite orders, each by more than any stated margin, and it's otherwise too close to tell if one is within that margin. Signs are counted likewise. A percentage is null where the mean size is within the margin. Agreement between methods doesn't show that they're right.", "quantities": [{"quantity": "the least kick that takes it off, in eV", "methods_and_checks": ["Molecular dynamics in r²SCAN in VASP, on few k-points, with each threshold found to within 3%. Where surfaces are compared, each has one site, chosen for its few bonds to the host, and beside a foreign atom if any is. It needn't be the easiest site. A group's atoms all get the same velocity, and the threshold for a recoil of just one of them could be quite different. A sample was searched again in other functionals. Three thresholds in r²SCAN were checked against electron-beam damage. A threshold's largest part is the energy to free an atom, which was checked by 24 elements' cohesive energies, without zero-point or spin–orbit terms. In r²SCAN those are a mean of 0.36 eV (6%) off, and the differences between elements 0.51 eV (25%), of which 94% have the right sign. The three thresholds meet the marks that were set beforehand, and those differences miss theirs, of 20%. Neither check has a surface of this sort, so it's unchecked."], "members": [{"member": "1 in the cell, or 0.9 per nm²: Cl from atom 110, with 1 bond to Al", "note": "Its own record lists doubts.", "r²SCAN": 6.22}, {"member": "4 in the cell, or 3.6 per nm²: Cl from atom 105, with 0 bonds to the rest", "note": "Its own record lists doubts.", "r²SCAN": 6.64}, {"member": "8 in the cell, or 7.2 per nm²: HCl from atom 106, with 0 bonds to the rest", "note": "Its own record lists doubts.", "r²SCAN": 0.318}]}, {"quantity": "the frozen removal energy, in eV", "methods_and_checks": ["In VASP, on few k-points. The energy to take the kicked atoms far away with every atom frozen, theirs and the slab's, as single points on the r²SCAN structure. The slab and the free atoms are each neutral, and each the lowest that a few starting spins led to. The other methods start from r²SCAN's electronic states, and only rVV10 has long-range dispersion. Nothing relaxes, so it's more than a desorption energy. It can't be measured."], "members": [{"member": "1 in the cell, or 0.9 per nm²: Cl from atom 110, with 1 bond to Al", "note": "Its own record lists doubts.", "r²SCAN": 5.52, "r²SCAN+rVV10": 5.59, "PBEsol": 5.51, "RPBE": 5.12, "HSE06": 5.46}, {"member": "4 in the cell, or 3.6 per nm²: Cl from atom 105, with 0 bonds to the rest", "note": "Its own record lists doubts.", "r²SCAN": 5.49, "r²SCAN+rVV10": 5.56, "PBEsol": 5.58, "RPBE": 5.1, "HSE06": 5.47}, {"member": "8 in the cell, or 7.2 per nm²: HCl from atom 106, with 0 bonds to the rest", "note": "Its own record lists doubts.", "r²SCAN": 0.36, "r²SCAN+rVV10": 0.47, "PBEsol": 0.4, "RPBE": 0.13, "HSE06": 0.28}], "agreement": {"margin": 0.1, "all methods": {"on_each_member's_sign": {"agree": 3, "disagree": 0}, "on_each_pair's_order": {"agree": 2, "disagree": 0, "too_close_to_tell": 1}}, "r²SCAN+rVV10 against r²SCAN": {"on_each_member's_sign": {"agree": 3, "disagree": 0}, "on_each_pair's_order": {"agree": 2, "disagree": 0, "too_close_to_tell": 1}, "mean_difference": 0.0833, "mean_absolute_difference_as_percent_of_the_mean_size": 2.2, "mean_absolute_difference_in_changes_between_members_as_percent_of_their_mean_size": 0.8}, "PBEsol against r²SCAN": {"on_each_member's_sign": {"agree": 3, "disagree": 0}, "on_each_pair's_order": {"agree": 2, "disagree": 0, "too_close_to_tell": 1}, "mean_difference": 0.04, "mean_absolute_difference_as_percent_of_the_mean_size": 1.2, "mean_absolute_difference_in_changes_between_members_as_percent_of_their_mean_size": 1.9}, "RPBE against r²SCAN": {"on_each_member's_sign": {"agree": 3, "disagree": 0}, "on_each_pair's_order": {"agree": 2, "disagree": 0, "too_close_to_tell": 1}, "mean_difference": -0.34, "mean_absolute_difference_as_percent_of_the_mean_size": 9.0, "mean_absolute_difference_in_changes_between_members_as_percent_of_their_mean_size": 3.3}, "HSE06 against r²SCAN": {"on_each_member's_sign": {"agree": 3, "disagree": 0}, "on_each_pair's_order": {"agree": 2, "disagree": 0, "too_close_to_tell": 1}, "mean_difference": -0.0533, "mean_absolute_difference_as_percent_of_the_mean_size": 1.4, "mean_absolute_difference_in_changes_between_members_as_percent_of_their_mean_size": 1.2}}}]}